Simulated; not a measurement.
{"formula": "Tl3Ba2NpS6", "space_group": "C2/m", "property": "Mössbauer parameters", "of": {"nucleus": "237Np"}, "method": {"name": "r²SCAN+rVV10", "program": "dft", "known_error": "In our tests its isomer shifts missed 6 measured ones by 6 mm/s on average, of a range of 92."}, "notes": ["The parameters are for atoms at rest. They are calculated with harder PAW data than usual. Velocities are for the γ ray of 59.54 keV. The coupling is eQVzz, for the ground level's tabulated quadrupole moment Q of +3886 mb (Stone, IAEA, INDC(NDS)-0833, 2021).", "The isomer shift is against NpAl₂, from the density at the nucleus by a straight line that is fitted to the measured shifts of 6 sites. So few sites, of which only one is in a metal, make the known error itself unsure. The one of Np(VI) was missed by 16 mm/s when it was left out of the fit. We haven't compared this nucleus's calculated couplings with measured ones.", "Spin–orbit coupling is left out, which can move the gradients at and beside Tl and Np. In our tests it moved some heavy elements' by next to nothing, and Bi's in Bi₂Se₃ by over half.", "The gradients are those of the magnetic state, whose order, uneven filling of the orbitals or slight distortion can give a site a gradient or an asymmetry that the structure's symmetry forbids.", "The remaining notes are on the crystal's structure and ground state.", "A partly filled 5f shell has several states in r²SCAN, and a calculation can end in one that is up to 0.1 eV per atom above the lowest, with another gap and another ranking of the magnetic orders.", "The ground state's moments on neptunium are the spins alone, without the orbital moments that spin–orbit coupling brings. The real moments on neptunium, and their order, may be quite different, or they may vanish.", "r²SCAN puts the filled 5f levels of neptunium too high and the empty ones too low, so the real gap may be much wider than r²SCAN's.", "r²SCAN+rVV10 can choose the wrong magnetic order, or give one to a crystal that really has none."], "structure": {"cell": {"a": 7.666, "b": 13.083, "c": 7.503, "beta": 109.15}, "sites": [["Tl", "2a", 0, 0, 0], ["Tl", "4g", 0, 0.3376, 0], ["Ba", "4h", 0, 0.1654, 0.5], ["Np", "2d", 0, 0.5, 0.5], ["S", "4i", 0.2858, 0, 0.7272], ["S", "8j", 0.2117, 0.3602, 0.7073]], "relaxed_in": "r²SCAN+rVV10", "starting_structure": "a calculated one from the Alexandria database"}, "values": {"sites": {"Np": {"isomer_shift_mm_per_s": -19, "quadrupole_coupling_mm_per_s": null}}}, "ground_state": {"method": "r²SCAN+rVV10", "program": "dft", "energy_above_hull_meV_per_atom": 54, "magnetic_order": "antiferromagnetic"}, "notes_on_the_results": {"notes": ["At Np the calculation gives a quadrupole coupling eQVzz of +14.09 mm/s, from Vzz = +7.20 at 77° to its shortest bond (to S) and η = 0.60, with Vzz in 10²¹ V/m².", "No quadrupole coupling is given as a value, since the f shell may be partly filled, and this calculation can't be relied on for which of its orbitals are filled.", "No hyperfine field is given, since at Np it usually comes mostly from the 5f electrons' orbital moment, which needs spin–orbit coupling."]}, "run_times": {"this_property": ["r²SCAN+rVV10 single point with electric field gradients (24 atoms, 90 k-points, spin-polarised, 800 eV cutoff): 32 min on 32 vCPUs (Intel Xeon)."]}}